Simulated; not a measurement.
{"material": "amorphous Sn₆₅In₂₀W₁₅ oxide", "nominal_atomic_percent": {"In": 6.56, "O": 67.21, "Sn": 21.31, "W": 4.92}, "how_its_cells_were_made": "The learned potential PET-MAD-S 1.6 cooled 6 melts of about 99 atoms (starting temperature 3400 to 3800 K) at 74 to 84 K/ps, with its pressure corrected to DFT's, to 45% of their starting temperature, and then to 300 K in a few ps. VASP, in r²SCAN+rVV10 without spin, then relaxed each glass's atoms and volume at 0 K. Springs kept the hot anions from pairing. So fast a quench leaves more disorder than a real glass has, and the composition may really crystallise or unmix.", "cell": "Number 6 of 6. One cell's values scatter about the glass's.", "atoms_in_the_cell": {"In": 6, "O": 66, "Sn": 21, "W": 5}, "structure": {"method": "A learned potential's quench, last relaxed in r²SCAN+rVV10 by our DFT code.", "cubic_cell_side_angstrom": 10.849, "positions_angstrom": {"In": [[9.76, 5.31, 6.42], [0.87, 1.37, 3.65], [9.5, 7.78, 8.75], [8.72, 2.0, 5.93], [6.1, 9.57, 10.34], [2.99, 9.99, 8.73]], "O": [[7.82, 8.99, 9.2], [10.48, 0.95, 5.3], [8.81, 2.97, 10.24], [1.91, 0.12, 7.19], [4.52, 2.47, 8.98], [0.94, 4.91, 5.86], [2.2, 2.21, 5.09], [5.68, 3.34, 0.88], [4.13, 8.03, 3.71], [2.07, 9.75, 1.82], [6.94, 8.15, 0.94], [2.84, 5.5, 7.58], [7.77, 0.98, 4.35], [6.43, 9.76, 3.37], [3.81, 4.72, 5.0], [0.38, 3.3, 2.72], [5.28, 6.04, 2.52], [1.13, 4.76, 0.2], [6.0, 3.16, 3.57], [4.18, 0.37, 10.34], [4.18, 5.43, 10.18], [1.82, 10.66, 10.43], [2.2, 10.45, 4.48], [9.19, 3.83, 5.06], [6.38, 4.14, 9.19], [4.18, 2.63, 6.56], [10.25, 6.31, 4.43], [3.17, 3.04, 0.09], [8.5, 3.31, 2.21], [6.46, 5.45, 5.59], [1.93, 7.41, 9.96], [7.27, 0.89, 1.37], [5.24, 0.65, 4.92], [1.46, 2.91, 8.11], [7.41, 0.26, 7.0], [6.74, 0.64, 9.45], [7.36, 5.49, 0.51], [2.07, 1.47, 1.8], [0.39, 8.48, 5.81], [8.93, 9.53, 5.35], [8.55, 7.12, 5.96], [7.85, 6.32, 8.18], [10.31, 6.0, 1.84], [2.73, 8.19, 7.52], [10.81, 6.61, 7.72], [6.8, 2.81, 6.68], [10.43, 8.37, 0.55], [0.34, 2.36, 0.11], [9.53, 0.24, 10.54], [2.18, 6.96, 4.69], [4.48, 0.01, 7.38], [4.44, 1.02, 2.22], [10.32, 0.57, 2.17], [9.64, 1.45, 7.87], [9.47, 6.36, 10.28], [4.49, 8.64, 9.45], [10.17, 9.69, 8.15], [8.0, 5.71, 3.04], [9.47, 4.19, 8.16], [5.32, 6.62, 7.77], [2.25, 7.05, 2.12], [6.26, 8.44, 6.04], [0.15, 8.8, 3.32], [4.58, 9.44, 1.21], [8.59, 8.12, 3.05], [2.75, 4.33, 2.36]], "Sn": [[2.16, 8.65, 3.54], [3.58, 6.91, 8.9], [6.97, 10.16, 5.27], [6.71, 4.51, 2.18], [5.62, 8.19, 2.45], [10.62, 2.78, 9.07], [0.92, 6.74, 0.63], [5.47, 3.68, 5.42], [0.25, 10.23, 0.74], [8.56, 10.82, 8.78], [9.75, 4.6, 3.26], [3.42, 5.92, 3.43], [5.8, 1.43, 7.83], [6.26, 1.08, 3.04], [8.22, 4.84, 9.64], [3.37, 0.69, 5.77], [9.04, 1.76, 1.03], [0.18, 10.34, 6.48], [8.61, 6.98, 1.28], [1.57, 6.83, 6.58], [2.36, 3.73, 6.54]], "W": [[1.76, 3.35, 1.17], [4.89, 3.77, 10.17], [9.71, 8.09, 4.44], [6.75, 6.82, 6.73], [3.39, 0.11, 1.05]]}}, "density": {"method": "The volume that VASP's r²SCAN+rVV10 gave after the learned potential's quench.", "known_error": "It was 4% from the measured density (root mean square) in 45 oxide glasses and dense films.", "g_per_cm3": 6.71}, "thermal_conductivity": {"method": "Calculated by the harmonic theory of Allen and Feldman, in r²SCAN+rVV10 without spin, by our plane-wave PAW DFT code. That relaxed the cell's atoms again at its volume, to 0.003 eV/Å, and found its force constants by perturbation theory, at 500 eV and Γ. They were interpolated to 4×4×4 wavevectors, with the long-ranged forces of the Born charges. A mode's diffusivity sums its couplings to the others by the heat flux, and we gave that sum's delta function a Gaussian's standard deviation of 1.1 meV, which is four spacings of the lower half of the modes. The modes have Bose–Einstein statistics, and the structure is frozen at every temperature. Anharmonicity, the long free paths of sound waves, any electrons' heat and a film's interfaces are left out.", "known_error": "It usually reads low, and it failed its check on films. For about 55 bulk oxide glasses at room temperature, it gave a median 0.8 of the measured value, and 0.65 to 1.1 for eight in ten. About a quarter of those were measured as diffusivities, which we multiplied by our own heat capacities. For 19 oxide and nitride films the median was 0.8 too, but that range was 0.5 to 1.6, and it predicted the changes between one laboratory's films no better than assuming none. In–Zn and In–Ga–Zn oxides read 0.45 to 0.75, and no oxide of Hf or Zr could be checked. Other temperatures are nearly unchecked, and the cold values can be much lower still, as Si₃N₄'s was at 100 K.", "at_300_k_w_per_m_k": 0.782, "along_x_y_and_z_at_300_k_w_per_m_k": [0.792, 0.798, 0.755], "by_temperature_w_per_m_k": {"100 K": 0.429, "150 K": 0.569, "200 K": 0.666, "250 K": 0.734, "300 K": 0.782, "400 K": 0.842, "500 K": 0.876, "600 K": 0.897}}, "dielectric_response": {"method": "Perturbation theory in r²SCAN+rVV10 by our DFT code, on a shifted 2×2×2 mesh, with the ions' part from the harmonic modes at Γ. One soft mode can dominate that part in a cell.", "known_error": "These weren't themselves checked against measurements. In 356 oxide cells both constants were a median 2% above those of a method in VASP, whose static constant erred by about 25% against measured oxides. That one was 1.6 to 1.8 times too high for five of nine films with much La or Zr, and only 0.4 to 0.6 of the four highest measured constants, those of Nb₂O₅, SrTa₂O₆, LaLuO₃ and a bismuth borate.", "electronic_dielectric_constant": 4.33, "static_dielectric_constant": 16.0, "mean_born_charges_e": {"In": 3.48, "O": -2.15, "Sn": 4.28, "W": 6.27}}, "run_times": ["r²SCAN+rVV10 relaxation, perturbation theory with a field and Allen–Feldman sums in our DFT code (98 atoms): 688 s on 16 vCPUs (AMD EPYC)."]}